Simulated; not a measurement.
{"formula": "Rb2HgZnF6", "space_group": "Fm-3m", "property": "relaxed structure and formation energy", "method": {"name": "r²SCAN", "program": "dft", "known_error": "On oxides and halides in our tests, it missed measured formation enthalpies by 0.07 eV per atom and volumes by 1% on average. Its competing phases and elements may have used any of our builds. Put on one zero, their energies agreed within 0.13 meV per atom in nine of ten, but about one magnetic run in fifty ended in another state."}, "notes": ["A learned potential took the relaxation's first steps, and DFT finished it. No distortion of lower symmetry was looked for, except any that an order of spins or orbitals brings, so the crystal may be unstable against one.", "The values with spin–orbit coupling rest on a further run, with no atom moved. All the others leave it out.", "The hull is built from a list of measured and predicted phases of these elements, in the same method. Most of those were relaxed by a learned potential and then loosely by DFT, which in a few left the potential's cell as it was.", "The formation energy is relative to bcc Rb, solid Hg, hcp Zn and F₂ molecules.", "Our list of phases has no other structure of this formula, so none was compared.", "The gap of a halide in r²SCAN is typically 25 to 35% too narrow, by our tests."], "structure": {"cell": {"a": 8.624}, "sites": [["Rb", "8c", 0.25, 0.25, 0.25], ["Hg", "4a", 0, 0, 0], ["Zn", "4b", 0.5, 0.5, 0.5], ["F", "24e", 0.2655, 0, 0]], "relaxed_in": "r²SCAN", "before_relaxation": {"source": "a calculated one from the Alexandria database", "space_group": "Fm-3m", "cell": {"a": 8.792}, "sites": [["Rb", "8c", 0.25, 0.25, 0.25], ["Hg", "4a", 0, 0, 0], ["Zn", "4b", 0.5, 0.5, 0.5], ["F", "24e", 0.2652, 0, 0]]}}, "values": {"formation_energy_eV_per_atom": -2.502, "energy_above_hull_meV_per_atom": 0, "cohesive_energy_eV_per_atom": 3.37, "band_gap_eV": 2.3, "gap_is_direct": true, "least_direct_gap_eV": 2.3, "density_g_per_cm3": 5.7, "volume_Å3_per_atom": 16.04, "magnetic_order": "none", "formation_energy_with_spin_orbit_eV_per_atom": -2.496, "band_gap_with_spin_orbit_eV": 2.24, "least_direct_gap_with_spin_orbit_eV": 2.24, "dimensions_of_bonding": 3, "is_polar": false, "nearest_neighbours_Å": {"Zn–F": 2.02, "Hg–F": 2.29, "Rb–F": 3.05}, "neighbours": {"Rb": "12 F at 3.05 Å [RbF₁₂ cuboctahedron]", "Hg": "6 F at 2.29 Å [HgF₆ octahedron]", "Zn": "6 F at 2.02 Å [ZnF₆ octahedron]", "F": "1 Zn at 2.02 Å, 1 Hg at 2.29 Å (Zn–F–Hg 180°) and 4 Rb at 3.05 Å"}, "shortest_distances_of_other_pairs_Å": {"Rb–Hg": 3.73, "Rb–Zn": 3.73}, "lowest_mixture_of_other_formulas": [{"formula": "Rb3HgZn2F9", "space_group": "P-3m1", "share_of_atoms": 0.75, "formation_energy_eV_per_atom": -2.605, "structure_is_from": "Alexandria"}, {"formula": "RbHgF3", "space_group": "Pnma", "share_of_atoms": 0.25, "formation_energy_eV_per_atom": -2.174, "structure_is_by_analogy": true}], "energy_above_that_mixture_meV_per_atom": -5}, "notes_on_the_results": {"notes": ["Through its 6 F, Hg shares corners with 6 Zn. Through its 6 F, Zn shares corners with 6 Hg. That count leaves out Rb.", "The RbHgF₃ in the mixture lies 11 meV per atom below a measured form, which is in space group Pm-3m (COD 1527534).", "The relaxed crystal is itself among the listed phases, one from Alexandria.", "No moments survive from a start with parallel spins.", "The band gap is direct, at Γ."]}, "run_times": {"relaxation_and_ground_state": ["The learned potential PET-MAD, first guess at the structure, which DFT may not use (10 atoms): 11 s on 4 vCPUs (Intel Xeon).", "r²SCAN single point, 3 runs (10 atoms): from 6 s (4×4×4 k-mesh) to 7 s (6×6×6 k-mesh) on 4 vCPUs (AMD EPYC), summing to 20 s.", "r²SCAN relaxation (10 atoms, 4×4×4 k-mesh, 4 steps): 7 s on 4 vCPUs (AMD EPYC).", "r²SCAN single point with band energies, 2 runs (10 atoms, 4×4×4 k-mesh): 6 s (bands at 2 k-points) and 9 s (bands at 32 k-points) on 4 vCPUs (AMD EPYC).", "r²SCAN+SOC single point with band energies (10 atoms, 4×4×4 k-mesh, bands at 8 k-points): 12 s on 4 vCPUs (AMD EPYC).", "Together these used 4.3 vCPU-minutes."]}}